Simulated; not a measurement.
{"formula": "ScTiV2O6", "space_group": "R3", "property": "band gap", "method": {"name": "HSE06, without phonons or spin–orbit coupling", "program": "dft", "known_error": "In our tests on seven magnetic oxides of Ti or V, HSE06's gap was 0.9 to 2.2 eV wider than the measured one."}, "notes": ["Whether the gap is direct is judged in the zone of the magnetic cell, which is twice as large as the crystal's primitive cell and folds its bands.", "HSE06 can hold up moments and open a false gap in a compound that is really a metal, as many with one d electron or a mixed valence are.", "The remaining notes are on the crystal's structure and ground state.", "r²SCAN+U can choose the wrong magnetic order, or give one to a crystal that really has none."], "values": {"band_gap_eV": 1.43, "gap_type": "indirect", "least_direct_gap_eV": 1.47, "sizes_of_the_largest_moments_within_atomic_spheres_μB": {"V": 2.03}}, "structure": {"cell": {"a": 5.14, "c": 13.99}, "sites": [["Sc", "3a", 0, 0, 0], ["Ti", "3a", 0, 0, 0.4984], ["V", "3a", 0, 0, 0.2965], ["V", "3a", 0, 0, 0.7957], ["O", "9b", 0.0171, 0.6743, 0.5601], ["O", "9b", 0.0422, 0.3753, 0.062]], "relaxed_in": "r²SCAN+U (U = 1.4 eV on Ti and 1 eV on V)", "starting_structure": "a calculated one from the Alexandria database"}, "ground_state": {"method": "r²SCAN+U", "program": "dft", "energy_above_hull_meV_per_atom": 31, "band_gap_eV": 0.61, "magnetic_order": "antiferromagnetic"}, "run_times": {"this_property": ["HSE06 single point with band energies (20 atoms, 32 k-points, bands at 3 k-points, spin-polarised): 75 s on 16 vCPUs (AMD EPYC)."]}}